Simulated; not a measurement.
{"material": "amorphous Sb₅₂Ge₁₄S₂₅Te₉", "family": "selector and phase-change alloys", "design": {"base": "Sb", "second": "S", "second_percent": 25, "third": "Ge", "third_percent": 14, "fourth": "Te", "fourth_percent": 9}, "nominal_atomic_percent": {"Ge": 14.0, "S": 25.0, "Sb": 52.0, "Te": 9.0}, "method": "A learned potential (a NEP) cooled 6 melts of about 100 atoms (starting temperature 1200 K) at 0.7 K/ps, under 0.3 GPa, and another, PET-MAD, annealed them. r²SCAN+rVV10 then relaxed each glass's atoms and volume at 0 K. The melts were cooled under a load, which was chosen to bring six trial glasses near their measured densities. So fast a quench leaves more disorder than a real glass has, and the composition may really crystallise or unmix. The cells were relaxed in r²SCAN+rVV10 at one k-point, without spin, first by VASP and then more tightly by our DFT code, which moved a cell's atoms by up to 0.47 Å. The density, the neighbours, the spectrum and HSE06's levels are our DFT code's, of the cells as it left them. The moduli, the formation energy and any dielectric constant are VASP's, of the cells as VASP had left them. A cell counts as relaxed if no force is over 0.15 eV/Å. A learned potential proposes how the ions follow a strain or a field, and directions in which it slides are pinned. That can leave one cell's modulus a fifth too high. The moduli are Voigt's averages, an upper bound. Neighbours are counted within 0.4 Å of the sum of their covalent radii but not across four-membered rings, and their means are over the atoms. The mean bond length averages each kind of bond's median. The formation energy is from the elements' crystals and molecules, whose runs had their own cutoff and k-meshes, with no correction. The electrons' responses are plain r²SCAN's. The spectrum is our DFT code's, of independent electrons on a 2×2×2 mesh, with the empty bands raised by HSE06's shift. Tauc's line is fitted where α is 100,000 to 400,000 per cm. The index is at 1550 nm, from that spectrum alone. The index leaves out the defects' absorption, below the Tauc gap or under 0.25 eV in r²SCAN. A nearly gapless cell's index can be a fifth from the others'. In plain r²SCAN the mean gap of the cells is 0.38 eV at Γ, but 0.15 eV on the spectrum's mesh, so a gap at Γ can overstate a cell's band gap.", "check_against_measurements": {"summary": "Against measurements on chalcogenide films and glasses, this method's mean error, and its root-mean-square error in a change, were: density 3% low and 4% (32 cases, and 1 with no value); Young's modulus 14% low and 20% (32 cases); index 7% high and 11% (18 cases); dielectric constant κ 4% high and 24% (8 cases, and 2 with no value); Tauc gap 22% low and 29% (27 cases). Over amorphous materials of all sorts, they were 1% high and 2% for 50 bond lengths, and 1% high and 13% for 53 coordination numbers. Between like materials the Tauc gap did no better than predicting no change. There were too few cases to judge dielectric constant κ. No formation energy or thermal conductivity was compared. The check didn't have our DFT code's relaxation, spectra and levels, so the errors with those are untested.", "properties": {"density": {"bar": "met", "least_change_taken_as_resolved": "10%"}, "Young's modulus": {"bar": "missed, with an error in a change of 20%, against a bar of 13% and 44% for predicting no change", "least_change_taken_as_resolved": "22%"}, "refractive index": {"bar": "missed, with an error in a change of 11%, against a bar of 3.5% and 22% for predicting no change", "least_change_taken_as_resolved": "13%"}, "mean bond length": {"bar": "missed, with an error in a change of 2.7% among films, against a bar of 2% and 22% for predicting no change", "least_change_taken_as_resolved": "4%"}, "mean coordination number": {"bar": "missed, with an error in a change of 13% (15% among films), against a bar of 10% and 69% for predicting no change", "least_change_taken_as_resolved": "17%"}}, "failed": {"Tauc gap, between like materials": "an error in a change of 29%, against a bar of 9% and 24% for predicting no change"}}, "density_g_per_cm3": {"mean": 5.192, "standard_error": 0.022, "cells": 6}, "youngs_modulus_gpa": null, "refractive_index": {"mean": 4.67, "standard_error": 0.07, "cells": 6}, "tauc_gap_ev": {"mean": 0.4, "standard_error": 0.056, "cells": 6}, "mean_coordination": {"mean": 2.893, "standard_error": 0.007, "cells": 6}, "mean_bond_length_angstrom": {"mean": 2.672, "standard_error": 0.003, "cells": 6}, "formation_energy_ev_per_atom": {"mean": -0.016, "standard_error": 0.003, "cells": 6}, "reuss_lower_bound_on_youngs_modulus_gpa": null, "neighbours": {"Ge": {"Ge": {"number": 0.381, "median_distance_angstrom": 2.511}, "S": {"number": 1.833, "median_distance_angstrom": 2.26}, "Sb": {"number": 1.321, "median_distance_angstrom": 2.7}, "Te": {"number": 0.298, "median_distance_angstrom": 2.647}}, "S": {"Ge": {"number": 1.027, "median_distance_angstrom": 2.26}, "Sb": {"number": 1.073, "median_distance_angstrom": 2.493}}, "Sb": {"Ge": {"number": 0.356, "median_distance_angstrom": 2.7}, "S": {"number": 0.516, "median_distance_angstrom": 2.493}, "Sb": {"number": 1.994, "median_distance_angstrom": 2.909}, "Te": {"number": 0.288, "median_distance_angstrom": 2.877}}, "Te": {"Ge": {"number": 0.463, "median_distance_angstrom": 2.647}, "Sb": {"number": 1.667, "median_distance_angstrom": 2.877}}}, "spectrum": {"note": "Near and below the gap it includes the defect states that so fast a quench leaves. There one cell's transition can dominate, and so coarse a mesh can exaggerate it. Points that those lowest transitions dominate are left out.", "photon_energy_ev": [0.9, 1.4, 1.9, 2.4, 2.9, 3.4], "epsilon_2": [9.736, 13.369, 15.745, 17.181, 16.763, 15.733]}, "each_cells_hse06_gap_between_levels_at_gamma_ev": [0.468, 0.865, 0.641, 0.407, 0.505, 0.415], "hse06_shift_of_the_spectrum_ev": 0.232, "each_cells_refractive_index": [4.757, 4.598, 4.435, 4.932, 4.636, 4.696], "notes_on_the_results": {"why_null": "Values of youngs_modulus_gpa and reuss_lower_bound_on_youngs_modulus_gpa that aren't known to be sound are left out.", "remarks": ["Cell 1 gave no response to a field. As VASP had left it, its gap in r²SCAN is under 0.25 eV, which is too narrow for a finite field.", "Cell 2 gave no response to a field. The electrons didn't reach self-consistency.", "Cell 3 gave no response to a field. As VASP had left it, its ε∞ was very uneven or far too large, as a level in the gap can make it, and is left out.", "Cell 4 gave no response to a field. As VASP had left it, its gap in r²SCAN is under 0.25 eV, which is too narrow for a finite field.", "HSE06's highest filled and lowest empty levels at Γ may be a defect's.", "HSE06's shift is how much further apart it puts the six levels on each side of the gap, on average, than r²SCAN does.", "Tauc's line is fitted to the cells' mean r²SCAN spectrum of independent electrons, raised by HSE06's shift, where α is 100,000 to 400,000 cm⁻¹.", "The cells that have a spectrum have a mean density of 5.192 g/cm³.", "These cells' mean spectrum absorbs at the index's wavelength (α is about 80,000 cm⁻¹), so that figure is the real part."]}, "run_times": ["melt and quench on a learned NEP in LAMMPS, and an anneal on PET-MAD-S 1.6, 6 runs (100 atoms): 1,363 to 1,459 s each on 4 vCPUs (AMD EPYC).", "r²SCAN+rVV10 relaxation in our DFT code, 6 runs (100 atoms): 62 to 171 s each on 8 vCPUs (AMD EPYC, Intel Xeon).", "r²SCAN optical spectrum and HSE06 levels in our DFT code, 6 runs (100 atoms): 95 to 207 s each on 16 vCPUs (AMD EPYC)."]}